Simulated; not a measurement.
{"formula": "NiSb3", "space_group": "Im-3", "property": "surface energy and work function", "of": {"face": "(1 0 0)", "terminations": ["Sb, with Ni at 0.82 Å beneath it as cut", "Sb, with Sb at 1.47 Å and Ni at 2.30 Å beneath it as cut"]}, "method": {"name": "r²SCAN on a slab", "program": "dft", "known_error": "In our r²SCAN tests, work functions were 0.2 eV too low on average and up to 0.7 (37 faces of 16 crystals), and five elements' mean surface energies within 21% of measurement; compounds' are untested."}, "notes": ["The slab has no spin, so any moment that Ni would take up at the face is left out.", "The surface stress is rough: in our test on one face of a metal, it went from 0.8 to 1.9 N/m with the mesh and the thickness.", "The slab's two sides differ, so its energy and stress are their means, and any pair of numbers is in the order of the terminations.", "The slab is bare and stoichiometric. A learned potential (PET-OMat) chose its cut and starting positions, from which r²SCAN relaxed it, with its middle held. A reconstruction may have been missed, and no other thickness was tried.", "The values leave out spin–orbit coupling."], "values": {"mean_surface_energy_J_per_m2": 0.52, "work_function_eV": [4.61, 4.64], "mean_tensile_surface_stress_averaged_over_directions_N_per_m": 0.9, "outer_atoms_move_out_from_slab_middle_A": [{"Sb": {"least": -0.33, "greatest": -0.08}}, {"Sb": -0.08}]}, "structure": {"cell": {"a": 9.187}, "sites": [["Ni", "8c", 0.25, 0.25, 0.25], ["Sb", "24g", 0, 0.1585, 0.3373]], "relaxed_in": "r²SCAN", "starting_structure": "a calculated one from the Materials Project", "slab": {"atoms": 48, "thickness_A": 13.8, "surface_cell": {"a": 9.19, "b": 9.19, "gamma": 90.0}}}, "ground_state": {"method": "r²SCAN", "program": "dft", "energy_above_hull_meV_per_atom": 15, "magnetic_order": "none"}, "notes_on_the_results": {"notes": ["The cut breaks 4.7 Ni–Sb (2.57 Å) and 4.7 Sb–Sb (2.91 to 2.99 Å) bonds per nm², for the two new faces together.", "Another cut of this face gives 0.55 J/m²."]}, "run_times": {"this_property": ["The learned potential PET-OMat, first guess at the structure, which DFT may not use (16 atoms): 11 s on 4 vCPUs (AMD EPYC).", "The learned potential PET-OMat, screening and relaxations of candidate slabs, 3 runs (at most 112 atoms): from 1.9 min (1 face) to 3.7 min (8 faces) on 16 vCPUs (AMD EPYC), summing to 7.7 min.", "r²SCAN relaxation in a fixed cell, 6 runs (cell with vacuum): from 60 s (32 atoms, 25 k-points, 5 steps) to 5.3 min (64 atoms, 15 k-points, 8 steps) on 16 vCPUs (AMD EPYC), summing to 16 min.", "r²SCAN single point, 10 runs: from 58 s (32 atoms, 49 k-points, cell with vacuum) to 3.1 min (48 atoms, 35 k-points, cell with vacuum) on 16 vCPUs, summing to 19 min.", "Together these used 11 vCPU-hours.", "These runs were for 6 cuts of its faces together."]}}